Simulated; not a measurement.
{"formula": "Cs2Tm2HfS6", "space_group": "C2/m", "property": "effective masses", "method": {"name": "r²SCAN+rVV10 without spin–orbit coupling or phonons, as the bare bands' conductivity masses, averaged over each edge's carriers at 300 K", "program": "Our DFT code and BoltzTraP2 26.3.1", "known_error": "We have no test with 4f electrons in the core, and in our tests against HSE06 with spin–orbit coupling, r²SCAN's mean masses were 8% off for the electrons of 12 semiconductors and 13% off for the holes of nine, which were mostly too light."}, "notes": ["A carrier's mass is the harmonic mean over directions.", "The distance to the next band is the least at one k-point, among the states within 0.1 eV of the edge.", "Real 4f levels, which are left out, can lie within the gap, and then take the place of a band edge.", "Coordinates of k are in the reciprocal axes of the conventional cell.", "The remaining notes are on the crystal's structure and ground state.", "Tm is calculated as trivalent, with its 4f electrons held in the core, so their moment and levels are left out. Its PAW file is pslibrary's, regenerated with an added f projector that was set by agreement with VASP.", "Tm's empty 4f level may really lie below the conduction band, and narrow the gap.", "The gap in r²SCAN+rVV10 is usually too narrow, unless a real 4f level lies inside it.", "The ground state's values with spin–orbit coupling are our DFT code's without it, plus the changes that VASP finds in r²SCAN, since our DFT code can't add it with our PAW files that hold 4f electrons in the core."], "values": {"electron_mass_mₑ": 0.63, "electron_masses_by_direction_mₑ": {"along b": 0.35, "at 18° from [101]": 0.77, "at 5° from [10−1]": 1.6}, "electron_density_of_states_mass_mₑ": 0.8, "effective_density_of_conduction_states_at_300_K_per_cm3": 1.8e+19, "conduction_bottom_at": "zone-boundary point k = (0, 1, 0)", "distance_to_the_next_conduction_band_eV": 0.5, "hole_mass_mₑ": 0.83, "hole_masses_by_direction_mₑ": {"along b": 0.55, "along a": 0.56, "normal to the ab plane": 36}, "hole_density_of_states_mass_mₑ": 2.1, "effective_density_of_valence_states_at_300_K_per_cm3": 7.7e+19, "valence_top_at": "Γ", "distance_to_the_next_valence_band_eV": 0.0}, "structure": {"cell": {"a": 6.692, "b": 11.55, "c": 8.475, "beta": 105.78}, "sites": [["Cs", "4g", 0, 0.1691, 0], ["Tm", "4h", 0, 0.3332, 0.5], ["Hf", "2c", 0, 0, 0.5], ["S", "4i", 0.2582, 0, 0.3245], ["S", "8j", 0.2208, 0.159, 0.6767]], "relaxed_in": "r²SCAN+rVV10", "starting_structure": "a calculated one from the Alexandria database"}, "ground_state": {"method": "r²SCAN+rVV10", "program": "our DFT code", "energy_above_hull_meV_per_atom": 0, "magnetic_order_without_4f_moments": "none"}, "run_times": {"this_property": ["Our DFT code, r²SCAN+rVV10 single point with band energies, 5 runs (11 atoms, 30 k-points): from 16 s (bands at 55 k-points) to 36 s (bands at 297 k-points) on 16 vCPUs (Intel Xeon), summing to 2.0 min.", "BoltzTraP2, band interpolation and Boltzmann transport (11 atoms, 6 bands, 568 irreducible k-points): 8 s on 4 vCPUs (AMD EPYC).", "Together these used 32 vCPU-minutes."]}}